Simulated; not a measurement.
{"material": "amorphous SiO₂/largely crystalline HfO₂ with an oxide layer of 75% Pb and 25% Sm", "family": "dipole layers between amorphous silica and largely crystalline hafnia", "design": {"dopant": "Pb", "codopant": "Sm", "share": 25}, "added_cations_1e14_per_cm2": {"Pb": 5.44, "Sm": 1.81}, "method": "Learned potentials made this structure. NEP89 quenched the two films, and PET-MAD relaxed them, and then, with every mass set to 25 u, melted the middle of the stack at 5000 K, held it at 3200 K for 4.5 ps, cooled it to 1400 K in 9 ps and then to 100 K, and relaxed it. r²SCAN in our DFT code at 500 eV (PAW, Γ point, dipole correction) then relaxed it for up to 12 steps, towards 0.12 eV/Å. Atoms tagged 0 stayed where the potentials put them, and those tagged 2 moved as one body. The undoped stacks' and crystalline oxides' values were calculated beforehand in our DFT code, with the same PAW files. A threshold shift is the vacuum step of a blank, which is the same stack with a layer of HfO₂, less this stack's. The learned potential is poor for open 4f shells, so it melted Y in place of Sm, and only the DFT relaxation tells the two apart. There Sm is trivalent, with its 4f electrons held in the core, so their levels are left out of the gap.", "check_against_measurements": "This method missed its check: for six elements, differences between mean shifts were 0.32 V off, where 0.25 was allowed and predicting no change gives 0.44. That supports a large change's direction, and not its size. The other quantities are unchecked. No measured shift was compared for Pb. No measured shift was compared for Sm.", "limits": "There is no silicon channel, gate metal or fixed charge, and the layer was put at the interface by hand. The potentials have no explicit long-range electrostatics. PET-MAD's energies favour large dipoles more than r²SCAN's do, so it probably exaggerates differences between layers. The slab's free faces can set its gap. The melt's height is fixed by an assumed volume for each oxide, which the added thickness mostly repeats.", "note": "This is one small glass. Its step scatters from glass to glass by 0.6 to 1.2 V, depending on the layer, so only the mean of many is a prediction. A state's shares are as our DFT code divides it among the atoms, and another division would give other shares.", "caution": "Some of these results are doubtful; see the notes after them.", "zero_of_the_shifts": "The blank only adds HfO₂ to HfO₂, which should shift nothing, yet its vacuum step lies 0.26 ± 0.05 V from that of the stack with no layer, for an unknown cause. So the zero of these shifts is unsure by about that much, and those from the blank were mostly more negative than the measured ones.", "threshold_shift_of_all_cells_V": {"mean": -0.701, "standard_error": 0.072, "cells": 126, "mean_from_the_stack_with_no_layer": -0.436}, "r2SCAN": {"vacuum_step_hafnia_less_silica_eV": -1.2, "slab_gap_eV": 3.694, "highest_filled_state_shares": {"Si": 0.01, "O": 0.74, "Hf": 0.02, "Pb": 0.22, "Sm": 0.02}, "lowest_empty_state_shares": {"Si": 0.01, "O": 0.43, "Hf": 0.05, "Pb": 0.37, "Sm": 0.15}, "threshold_shift_V": -1.202, "largest_force_left_eV_per_angstrom": 0.426, "dopants": {"Pb": {"effective_coordination_number": 2.7, "oxygen_bond_angstrom": 2.258, "share_of_its_oxygens_on_Si": 0.43, "share_of_its_oxygens_on_Hf": 0.43}, "Sm": {"effective_coordination_number": 4.37, "oxygen_bond_angstrom": 2.243, "share_of_its_oxygens_on_Si": 0.5, "share_of_its_oxygens_on_Hf": 0.25}}, "Si_O_Si_bridges": 43, "oxygens_on_one_Si": 10, "O_O_bonds": 0}, "structure_from_the_learned_potentials": {"cell_angstrom": [10.5, 10.5, 30.0], "elements": "Si O O O O O Si Si Si O O Si O O O O Si O Si O O Si Si O O O Si O O Si O O Si Si O Si O Si O O Si Si Si O O O O O Si O O O O O O O O O Si O O O Si O Si O Si O O O Si O Hf Hf Hf O O O O O O O O O O O O Hf Hf Hf O O Hf Hf Hf O Hf Hf O Hf Hf O O O O O Hf O O O Hf Hf O Hf O O O Hf O Hf O O O O O O O O Hf O O O O O O Hf Hf Hf O Hf O O O O O O O Pb Sm O Pb Sm Pb O Pb O O O O Pb Pb", "tags": "11100010111010010101100000010100011110001100100101010010101101101001010122221122211221111112112221212121112211112111221221111222221221212221112211111111111111111", "positions_angstrom": [[10.07, 6.468, 11.068], [9.12, 5.594, 10.043], [3.988, 10.224, 9.827], [1.648, 9.165, 5.79], [3.771, 7.743, 5.412], [7.476, 1.032, 6.053], [0.262, 4.597, 13.329], [8.667, 5.42, 8.466], [5.07, 5.146, 11.958], [0.796, 5.341, 14.633], [3.558, 5.359, 11.449], [5.131, 8.196, 6.199], [5.59, 8.208, 15.443], [7.151, 5.95, 8.346], [3.136, 3.356, 7.356], [7.616, 3.206, 9.794], [9.757, 3.975, 6.444], [9.802, 5.709, 12.494], [4.71, 3.02, 7.328], [1.797, 9.316, 11.095], [2.021, 4.186, 9.591], [0.182, 9.459, 6.406], [2.316, 7.725, 6.109], [6.136, 0.165, 8.076], [9.752, 8.157, 6.069], [8.655, 4.036, 7.633], [6.038, 0.501, 6.516], [10.473, 10.01, 12.848], [9.465, 2.635, 5.639], [2.07, 4.987, 11.0], [4.958, 1.707, 6.39], [1.26, 6.576, 5.689], [10.224, 6.617, 6.254], [3.326, 9.07, 10.785], [10.001, 3.204, 13.595], [6.14, 2.783, 10.09], [5.813, 6.591, 11.629], [5.891, 5.716, 7.358], [1.317, 1.88, 8.657], [0.708, 3.971, 7.161], [5.617, 10.354, 9.603], [5.089, 3.87, 14.865], [0.189, 0.71, 8.816], [9.818, 6.382, 7.825], [6.655, 8.735, 13.026], [0.458, 9.828, 7.982], [9.933, 0.17, 5.69], [6.043, 1.166, 10.519], [9.016, 1.282, 6.407], [1.408, 4.159, 12.212], [6.062, 6.858, 6.184], [10.309, 0.24, 10.32], [9.345, 1.273, 8.027], [4.539, 5.926, 8.249], [3.537, 7.646, 10.044], [2.402, 7.455, 7.719], [9.878, 8.095, 11.06], [9.585, 5.311, 5.516], [0.204, 9.491, 11.376], [5.566, 3.76, 11.253], [4.741, 8.423, 7.77], [4.271, 8.852, 12.097], [6.96, 8.802, 14.681], [5.104, 2.772, 8.872], [5.775, 8.219, 11.779], [5.697, 9.625, 5.693], [1.774, 3.389, 8.226], [1.152, 6.294, 10.734], [5.662, 4.224, 6.758], [4.194, 2.55, 14.617], [3.788, 7.325, 8.526], [6.234, 9.034, 10.397], [4.358, 4.572, 24.148], [7.858, 9.825, 24.166], [6.108, 1.908, 23.051], [7.858, 0.793, 22.774], [4.265, 2.193, 18.913], [9.453, 10.084, 20.699], [6.11, 8.53, 24.535], [4.359, 3.319, 22.563], [7.862, 8.574, 22.581], [2.476, 1.021, 16.947], [4.538, 7.113, 18.814], [6.106, 5.72, 24.58], [6.105, 0.474, 24.587], [9.82, 6.316, 17.016], [6.106, 7.417, 20.95], [5.75, 0.876, 18.987], [4.297, 8.763, 20.394], [2.389, 6.375, 19.104], [0.616, 5.212, 19.459], [4.358, 0.792, 22.766], [2.444, 0.828, 19.005], [0.963, 3.462, 20.383], [4.358, 9.826, 24.163], [0.858, 0.793, 22.767], [0.858, 4.574, 24.153], [4.718, 6.772, 16.622], [4.361, 8.572, 22.579], [7.754, 3.274, 20.316], [7.857, 4.572, 24.151], [6.57, 3.347, 15.321], [2.608, 0.476, 24.584], [9.615, 2.682, 20.816], [7.921, 7.728, 18.942], [8.267, 5.065, 19.457], [2.61, 7.162, 23.06], [9.605, 3.28, 24.526], [0.85, 7.709, 18.949], [5.93, 4.548, 20.189], [6.469, 6.26, 19.291], [0.724, 9.122, 20.449], [9.611, 8.532, 24.536], [7.952, 8.902, 20.596], [2.618, 9.934, 20.739], [5.871, 0.646, 17.039], [7.859, 6.048, 22.768], [9.608, 1.911, 23.055], [2.937, 4.654, 20.023], [9.61, 7.163, 23.061], [2.61, 5.721, 24.581], [2.559, 2.169, 20.926], [9.602, 7.455, 20.93], [6.458, 6.066, 17.291], [2.751, 7.37, 20.832], [2.61, 3.281, 24.519], [0.854, 3.32, 22.569], [9.609, 0.476, 24.588], [2.608, 1.909, 23.049], [7.858, 3.32, 22.566], [2.692, 6.678, 17.093], [9.608, 5.721, 24.581], [0.86, 6.045, 22.767], [4.143, 10.018, 18.787], [0.859, 8.571, 22.579], [9.649, 6.531, 18.98], [0.858, 9.827, 24.162], [6.109, 7.163, 23.059], [6.107, 3.278, 24.52], [4.333, 3.364, 20.5], [6.09, 2.079, 20.916], [0.834, 10.307, 18.901], [4.36, 6.045, 22.762], [2.608, 8.533, 24.533], [7.449, 2.14, 18.681], [7.372, 10.426, 14.804], [1.186, 2.513, 18.724], [8.171, 5.744, 15.564], [9.447, 1.011, 13.955], [6.196, 9.888, 20.299], [0.869, 7.282, 15.714], [7.553, 1.839, 16.481], [6.018, 1.066, 13.027], [5.262, 4.834, 13.515], [1.078, 2.766, 16.47], [8.211, 7.887, 15.052], [8.006, 1.664, 12.5], [9.642, 1.61, 16.02], [4.458, 4.99, 15.866], [9.301, 2.776, 11.079], [4.045, 0.442, 15.629]]}, "structure_after_r2SCAN": {"cell_angstrom": [10.5, 10.5, 30.0], "elements": "Si O O O O O Si Si Si O O Si O O O O Si O Si O O Si Si O O O Si O O Si O O Si Si O Si O Si O O Si Si Si O O O O O Si O O O O O O O O O Si O O O Si O Si O Si O O O Si O Hf Hf Hf O O O O O O O O O O O O Hf Hf Hf O O Hf Hf Hf O Hf Hf O Hf Hf O O O O O Hf O O O Hf Hf O Hf O O O Hf O Hf O O O O O O O O Hf O O O O O O Hf Hf Hf O Hf O O O O O O O Pb Sm O Pb Sm Pb O Pb O O O O Pb Pb", "tags": "11100010111010010101100000010100011110001100100101010010101101101001010122221122211221111112112221212121112211112111221221111222221221212221112211111111111111111", "positions_angstrom": [[10.089, 6.562, 11.035], [9.112, 5.663, 10.047], [4.033, 10.277, 9.856], [1.648, 9.165, 5.79], [3.771, 7.743, 5.412], [7.476, 1.032, 6.053], [0.306, 4.794, 13.385], [8.667, 5.42, 8.466], [5.053, 5.209, 11.849], [0.718, 5.576, 14.73], [3.615, 5.378, 11.157], [5.131, 8.196, 6.199], [5.634, 8.59, 15.474], [7.151, 5.95, 8.346], [3.136, 3.356, 7.356], [7.653, 3.242, 9.766], [9.757, 3.975, 6.444], [9.85, 5.838, 12.48], [4.71, 3.02, 7.328], [1.846, 9.386, 11.158], [1.913, 4.157, 9.619], [0.182, 9.459, 6.406], [2.316, 7.725, 6.109], [6.136, 0.165, 8.076], [9.752, 8.157, 6.069], [8.655, 4.036, 7.633], [6.038, 0.501, 6.516], [10.505, 10.09, 12.887], [9.465, 2.635, 5.639], [2.071, 5.062, 10.956], [4.958, 1.707, 6.39], [1.26, 6.576, 5.689], [10.224, 6.617, 6.254], [3.364, 9.118, 10.801], [10.087, 3.38, 13.626], [6.18, 2.81, 10.071], [5.843, 6.62, 11.538], [5.891, 5.716, 7.358], [1.317, 1.88, 8.657], [0.708, 3.971, 7.161], [5.661, 10.397, 9.628], [5.062, 4.299, 14.912], [0.189, 0.71, 8.816], [9.818, 6.382, 7.825], [6.731, 8.633, 13.022], [0.458, 9.828, 7.982], [9.933, 0.17, 5.69], [6.104, 1.207, 10.534], [9.016, 1.282, 6.407], [1.532, 4.412, 12.328], [6.062, 6.858, 6.184], [10.339, 0.293, 10.337], [9.345, 1.273, 8.027], [4.539, 5.926, 8.249], [3.531, 7.711, 10.027], [2.402, 7.455, 7.719], [9.915, 8.187, 11.048], [9.585, 5.311, 5.516], [0.241, 9.572, 11.412], [5.648, 3.797, 11.264], [4.741, 8.423, 7.77], [4.327, 8.867, 12.096], [6.984, 9.027, 14.609], [5.104, 2.772, 8.872], [5.827, 8.243, 11.759], [5.697, 9.625, 5.693], [1.774, 3.389, 8.226], [1.154, 6.358, 10.644], [5.662, 4.224, 6.758], [4.012, 3.101, 15.105], [3.788, 7.325, 8.526], [6.287, 9.071, 10.39], [4.586, 5.427, 24.386], [8.086, 10.68, 24.405], [6.335, 2.763, 23.29], [8.086, 1.648, 23.012], [4.541, 3.013, 19.125], [9.686, 10.881, 20.948], [6.337, 9.386, 24.774], [4.587, 4.174, 22.802], [8.089, 9.429, 22.819], [2.724, 1.579, 17.219], [4.721, 7.916, 19.027], [6.333, 6.575, 24.819], [6.332, 1.329, 24.826], [10.021, 6.99, 17.217], [6.326, 8.253, 21.179], [6.052, 1.714, 19.237], [4.55, 9.573, 20.612], [2.602, 7.154, 19.366], [0.814, 6.032, 19.738], [4.586, 1.647, 23.004], [2.712, 1.62, 19.264], [1.203, 4.248, 20.572], [4.585, 10.682, 24.402], [1.085, 1.648, 23.005], [1.085, 5.429, 24.392], [4.867, 7.281, 16.78], [4.588, 9.427, 22.818], [7.987, 4.16, 20.603], [8.084, 5.427, 24.39], [6.571, 3.704, 15.131], [2.835, 1.332, 24.822], [9.846, 3.517, 21.049], [8.133, 8.525, 19.146], [8.478, 5.919, 19.707], [2.837, 8.017, 23.299], [9.832, 4.135, 24.765], [1.082, 8.521, 19.144], [6.14, 5.4, 20.466], [6.664, 7.085, 19.529], [0.969, 9.922, 20.678], [9.838, 9.388, 24.775], [8.193, 9.708, 20.826], [2.881, 10.747, 20.949], [6.338, 1.434, 17.297], [8.086, 6.903, 23.006], [9.835, 2.766, 23.294], [3.146, 5.455, 20.289], [9.837, 8.018, 23.3], [2.837, 6.576, 24.82], [2.805, 2.982, 21.161], [9.829, 8.266, 21.147], [6.597, 6.672, 17.55], [2.964, 8.204, 21.074], [2.837, 4.136, 24.757], [1.081, 4.175, 22.808], [9.837, 1.331, 24.826], [2.836, 2.764, 23.288], [8.085, 4.176, 22.805], [2.875, 7.125, 17.316], [9.835, 6.576, 24.82], [1.087, 6.9, 23.006], [4.456, 10.854, 19.019], [1.086, 9.426, 22.818], [9.878, 7.354, 19.191], [1.086, 10.682, 24.401], [6.336, 8.018, 23.298], [6.334, 4.134, 24.759], [4.565, 4.173, 20.734], [6.321, 2.918, 21.156], [1.045, 11.174, 19.2], [4.587, 6.9, 23.001], [2.836, 9.388, 24.772], [7.703, 3.063, 18.96], [7.328, 10.633, 14.58], [1.487, 3.339, 18.897], [8.321, 6.25, 15.927], [9.477, 1.146, 14.082], [6.464, 10.73, 20.553], [1.117, 7.541, 15.75], [7.911, 2.818, 16.743], [6.085, 1.574, 13.126], [4.97, 4.971, 13.42], [1.311, 3.185, 16.554], [8.268, 8.219, 15.146], [8.086, 1.908, 12.504], [9.812, 1.947, 16.144], [4.751, 5.599, 15.854], [9.368, 2.944, 11.087], [4.391, 1.041, 15.997]]}, "notes_on_the_results": {"known_limit": "Where our DFT code holds a lanthanide's 4f shell in the core, it uses pslibrary's PAW files with an added f projector. That projector was set by agreement with VASP, so a repeat in VASP isn't wholly independent. "}, "run_times": ["melt and quench of 2 cells with the learned potential PET-MAD, 64 runs (161 atoms): 2,015 to 6,331 s each on 4 vCPUs (AMD EPYC, Intel Xeon).", "r²SCAN relaxation in our DFT code, 127 runs (161 atoms): 126 to 974 s each on 16 vCPUs (AMD EPYC, Intel Xeon).", "HSE06 single point in our DFT code, 4 runs (161 atoms): 677 to 1,255 s each on 16 vCPUs (AMD EPYC, Intel Xeon)."]}